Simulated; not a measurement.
{"formula": "Sc2Pd", "space_group": "Pnma", "property": "electric field gradients and quadrupole couplings", "method": {"name": "r²SCAN", "program": "our DFT code", "known_error": "In our tests on 74 crystals, 83 quadrupole couplings of various elements lay typically 10% from the measured ones, and within 25% four times in five, though small ones can be far off."}, "notes": ["The gradients are for atoms at rest. Vzz is the tensor's principal value of largest size. A coupling is the size of eQVzz/h, for the isotope's tabulated quadrupole moment Q (Stone, IAEA, INDC(NDS)-0833, 2021). A site's number counts its element's sites in the structure's order.", "The gradient at Pd is what is left of large parts that cancel. In our repeats of gradients over 0.3 × 10²¹ V/m² that passed our other checks, our DFT code's and VASP's sizes differed by over a quarter at 3 of 36 sites of Pd and 12 of 55 of Pt."], "caution": "Some of these results are doubtful; see the notes after them.", "structure": {"cell": {"a": 6.518, "b": 4.586, "c": 8.214}, "sites": [["Sc", "4c", 0.0163, 0.25, 0.1785], ["Sc", "4c", 0.1492, 0.25, 0.5791], ["Pd", "4c", 0.2383, 0.25, 0.9048]], "relaxed_in": "r²SCAN", "starting_structure": "a calculated one from the Open Quantum Materials Database"}, "values": {"sites": {"Sc1": {"Vzz_1e21_V_per_m2": -1.07, "asymmetry": 0.11, "Vzz_axis": "at 50° to its shortest bond (to Pd)", "isotope": "45Sc", "quadrupole_coupling_size_MHz": 5.7, "highest_NQR_line_MHz": 1.22}, "Sc2": {"Vzz_1e21_V_per_m2": -1.08, "asymmetry": 1.0, "isotope": "45Sc", "quadrupole_coupling_size_MHz": 5.73, "highest_NQR_line_MHz": 1.1}, "Pd": {"Vzz_1e21_V_per_m2": 6.64, "asymmetry": 0.58, "isotope": "105Pd", "quadrupole_coupling_size_MHz": 106, "highest_NQR_line_MHz": 30.0}}}, "ground_state": {"method": "r²SCAN", "program": "our DFT code", "energy_above_hull_meV_per_atom": 16, "magnetic_order": "none"}, "notes_on_the_results": {"notes": ["At Pd, a coarser mesh of k-points may change the gradient by up to a quarter, or by 0.04 × 10²¹ V/m² where it is small.", "Where the asymmetry is near 1, Vzz's sign and axis say little.", "The remaining notes are on the crystal's structure and ground state.", "The crystal lies 16 meV per atom above another structure of this formula, one from the Materials Project in space group Fd-3m."]}, "run_times": {"this_property": ["Our DFT code, r²SCAN single point with electric field gradients, 2 runs (12 atoms): 6 s (360 k-points) and 10 s (720 k-points) on 16 vCPUs (AMD EPYC)."]}}